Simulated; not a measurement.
{"property": "hyperfine couplings of a paramagnetic defect, as ESR and ENDOR would see them", "host": "hexagonal La₂O₃", "formula": "La2O3", "defect": "Zn on a site of La", "symbol": "Zn_La", "charge": 0, "spin_S": "1/2", "method": "Every coupling is calculated by DFT, and not measured, in the plane-wave PAW program VASP 6.6.1 (a patched build), with the tensors as in Szász, Hornos, Marsman and Gali (Phys. Rev. B 88, 075202). Each is under its method's name: the screened hybrid HSE06; DD-PBE0, an unscreened hybrid with a share of 1/ε∞ = 0.225 of exact exchange (with ε∞ from r²SCAN in our DFT code); the meta-GGA r²SCAN; or the GGA PBEsol. With less exact exchange a trapped carrier tends to spread further. The cell has 120 sites, on r²SCAN's lattice from our DFT code, with the Γ point alone, a cutoff of 400 eV and the PAW files La_GW, O and Zn_GW. The starting structure and the spin came from an earlier search over sites, shapes and spins, in r²SCAN and HSE06 in our DFT code. HSE06 relaxed it at that spin, aiming at forces under 0.05 eV/Å. Each method was then made self-consistent at that one structure and spin, from HSE06's orbitals. The contact term includes VASP's perturbative term for the core's polarisation at O, which VASP finds with a GGA's potential in every method. It leaves out the frozen core's polarisation at La and Zn. No quadrupole coupling is given for La, as the field gradient there depends too much on the PAW file or on spin–orbit coupling. The calculation is scalar-relativistic, with no spin–orbit coupling, and so has no g shift and no orbital term. It has no vibrations either. Nuclear spins, moments and abundances are from EasySpin's table, after Stone (IAEA INDC(NDS)-0658 and 0650). For Zn the quadrupole moment is from Stone's later table (INDC(NDS)-0833).", "lab_check": "For nuclei other than transition-metal guests' own, the method passed its check against 73 measured couplings of 45 centres: HSE06's median error in a coupling's size was 7%, with 65 within 30%. DD-PBE0's was 7%, r²SCAN's 10% and PBEsol's 19%. HSE06's median error in 16 measured quadrupole couplings' sizes was 8%, and 58 of 71 centres had the point group of their source's model. Signs weren't checked, and many of the measured values were read from abstracts or from others' tables. Another 8 measured centres have no finished calculation.", "known_error": "In tests in HSE06 on a few centres, the largest coupling of the atom with the most spin changed by up to 7% in a cell twice as large (5 centres, in SiC, AlN, Si₃N₄ and HfO₂), by up to 3% with a higher cutoff and finer grids (9 centres), and by under 1% when relaxed further (10). In the first two of those tests, weaker couplings changed by up to 11% and 6%. All of those were at the Γ point. For five more centres in smaller cells of InGaZnO₄, In₂O₃ and ZnO, three of them at a mean-value point, the higher cutoff and finer grids changed none by over 4%. In narrower gaps the spin reaches further, and the errors are larger: for Se⁺ in Si, in PBEsol, 512 sites on a mesh changed the nearest Si's coupling by about 20%, and a weaker one by over a factor of two. Each PAW file was tested on a few small radicals or free ions, against all-electron X2C in PySCF in the same functional, with the coupling's operator by our own code. Each isotope below has VASP's error in a for the worst test with s-like spin, and for the worst with pure p or d spin, whose a comes from polarisation alone, where there was such a test. Those errors are percentages of the all-electron HSE06 value, and a positive one lies on the side away from zero. With p or d spin, much of r²SCAN's and PBEsol's difference from HSE06 in a is this error in the core's treatment, so b and the atoms' spins compare the functionals more fairly. The field gradients weren't tested in that way. Quadrupole couplings of B, Zn, Ga, Ge and In may be somewhat off. Searching 47 defects again, with three times the random moves, found a state that was over 0.1 eV lower at 5 of their 154 stable charges (3%), all in oxides.", "definitions": "Couplings are for H = S·A·I, with the state's whole spin S, and include the sign of the isotope's magnetic moment. The isotropic part a is the contact term. The axial part b is half of the dipolar principal value of largest size, so an axial tensor has a + 2b along its axis and a − b across it. At g = 2, 28.0 MHz splits a line by 1 mT. Vzz is the electric field gradient's principal value of largest size, and η is |Vxx − Vyy|/|Vzz|. In the methods other than HSE06, b and Vzz are from the principal values whose axes lie nearest to HSE06's. An atom's spin is the net spin, in electrons, of all the space that is nearer to it than to any other atom, so a vacancy's is shared among its neighbours. The parts by angular momentum are those within its PAW sphere, which misses much of a diffuse orbital and can take in some of a neighbour's. Places are in Å from the defect's middle. They and the axes are in the Cartesian frame of the primitive cell below. A small v is a vacancy.", "notes": ["The search met a lower state, at this charge or another, in which the host had rearranged further or another defect had formed. That state wasn't taken as a start."], "structure_in_HSE06": {"in_words": "One Zn lies 0.75 Å from a 7-fold site of La, with 4 O at 2.00 to 2.11 Å.", "atoms_as_element_x_y_z_spin": ["Zn 0.00 0.00 0.00 0.00", "O 0.00 -1.99 0.07 0.00", "O 1.71 1.05 0.10 0.03", "O -1.71 1.05 0.11 0.03", "O 0.00 0.01 -2.11 0.00", "O 0.00 2.39 2.33 0.89", "La 1.99 1.17 -2.41 0.00", "La 0.00 -2.29 -2.42 0.00", "La -1.99 1.17 -2.41 0.00", "O 2.26 -1.27 2.39 0.00", "O -2.26 -1.27 2.39 0.00"]}, "spin_on_all_atoms_by_element": {"HSE06": {"La": -0.01, "O": 1.01, "Zn": 0.0}, "DD-PBE0": {"La": -0.01, "O": 1.01, "Zn": 0.0}, "r²SCAN": {"La": -0.01, "O": 1.01, "Zn": 0.0}, "PBEsol": {"La": -0.01, "O": 1.01, "Zn": 0.0}}, "isotopes": {"⁶⁷Zn": {"I": "5/2", "γ/2π_MHz/T": 2.669, "Q_barn": 0.122, "natural_abundance_percent": 4.1, "tests_on_radicals": {"with s-like spin": {"all_electron_a_in_HSE06_MHz": 577, "VASP's_error_percent": {"HSE06": -2, "r²SCAN": -1, "PBEsol": 0}}, "VASP's_error_in_b_in_HSE06_percent": 3}}, "¹⁷O": {"I": "5/2", "γ/2π_MHz/T": -5.774, "Q_barn": -0.0256, "natural_abundance_percent": 0.038, "tests_on_radicals": {"with s-like spin": {"all_electron_a_in_HSE06_MHz": -275, "VASP's_error_percent": {"HSE06": 3, "r²SCAN": 15, "PBEsol": 6}}, "with pure p spin": {"all_electron_a_in_HSE06_MHz": -58.8, "VASP's_error_percent": {"HSE06": 5, "r²SCAN": 69, "PBEsol": 19}}, "VASP's_error_in_b_in_HSE06_percent": 2}}, "¹³⁹La": {"I": "7/2", "γ/2π_MHz/T": 6.061, "Q_barn": 0.2, "natural_abundance_percent": 99.91, "tests_on_radicals": {"with pure d spin": "none", "with s-like spin": {"all_electron_a_in_HSE06_MHz": 2920, "VASP's_error_percent": {"HSE06": -8, "r²SCAN": -11, "PBEsol": -17}}, "VASP's_error_in_b_in_HSE06_percent": -2}}}, "about_the_shells": "No symmetry was imposed on the runs. The approximate point group has those of the crystal's operations that keep the nearby atoms within 0.07 Å (0.2 Å in a flexible network, if its bonds match), and the main spins and their couplings within 15%, in HSE06 or on a mesh if one was run. Spins and tensors are averaged over it, since the supercell and its k-point often have less symmetry than the defect. Where they split like nuclei by more than that, the group found is too low. A shell is the nuclei of one element that lie about as far from the defect's middle and whose principal values match within about 5% of the largest, by symmetry or by chance. Its values are their mean, and its place, neighbours and axis are those of one of them. Only the defect's own atoms, those with the most spin and the most strongly coupled are given, and none that lies nearly as close to the defect's image in the next cell. The values are for one frozen structure, whose spin can be gathered on fewer atoms than ESR finds. A real centre that hops or tunnels between like distortions shows their average, and one on another of the host's sites may differ.", "approximate_point_group": "Cs", "shells": [{"nucleus": "⁶⁷Zn", "count": 1, "role": "the defect's own", "place_Å": "0.00 0.00 0.00", "from_the_nearest_atom_with_the_most_spin_Å": 3.33, "neighbours": "4 O at 2.00 to 2.11 Å", "spin_on_each_atom": {"HSE06": -0.003, "DD-PBE0": -0.003, "r²SCAN": -0.003, "PBEsol": -0.002}, "spin_in_its_sphere_in_HSE06": {"s": -0.001, "p": -0.001, "d": 0.001}, "isotropic_a_MHz": {"HSE06": -2.32, "DD-PBE0": -2.19, "r²SCAN": -2.16, "PBEsol": -1.97}, "axial_b_MHz": {"HSE06": 0.08, "DD-PBE0": 0.08, "r²SCAN": 0.1, "PBEsol": 0.13}, "principal_values_in_HSE06_MHz": [-2.43, -2.36, -2.16], "axis_of_b_in_HSE06": "0.00 0.45 0.89", "quadrupole_coupling_eQVzz/h_MHz": {"HSE06": 19.5, "DD-PBE0": 19.5, "r²SCAN": 19.2, "PBEsol": 18.7}, "η_in_HSE06": 0.16}, {"nucleus": "¹⁷O", "count": 1, "role": "the one with the most spin in HSE06", "place_Å": "0.00 2.39 2.33", "neighbours": "5 La at 2.70 to 2.80 Å and 3 O at 2.97 to 3.11 Å", "spin_on_each_atom": {"HSE06": 0.89, "DD-PBE0": 0.881, "r²SCAN": 0.792, "PBEsol": 0.57}, "spin_in_its_sphere_in_HSE06": {"s": 0.012, "p": 0.694}, "isotropic_a_MHz": {"HSE06": -39.6, "DD-PBE0": -38.2, "r²SCAN": -86.0, "PBEsol": -19.4}, "core's_part_of_a_in_HSE06_MHz": 108, "axial_b_MHz": {"HSE06": -126, "DD-PBE0": -125, "r²SCAN": -114, "PBEsol": -79.3}, "principal_values_in_HSE06_MHz": [-291, 86.6, 86.0], "axis_of_b_in_HSE06": "0.00 0.62 0.79", "quadrupole_coupling_eQVzz/h_MHz": {"HSE06": -16.0, "DD-PBE0": -15.8, "r²SCAN": -14.1, "PBEsol": -9.37}, "η_in_HSE06": 0.01}, {"nucleus": "¹³⁹La", "count": 1, "place_Å": "0.00 4.66 3.79", "from_the_nearest_atom_with_the_most_spin_Å": 2.7, "neighbours": "7 O at 2.31 to 2.70 Å", "spin_on_each_atom": {"HSE06": 0.011, "DD-PBE0": 0.011, "r²SCAN": 0.01, "PBEsol": 0.009}, "spin_in_its_sphere_in_HSE06": {"s": 0.001, "p": 0.009, "d": -0.002, "f": 0.003}, "isotropic_a_MHz": {"HSE06": -6.28, "DD-PBE0": -9.36, "r²SCAN": -3.25, "PBEsol": -20.9}, "axial_b_MHz": {"HSE06": 24.9, "DD-PBE0": 25.1, "r²SCAN": 26.1, "PBEsol": 20.9}, "principal_values_in_HSE06_MHz": [43.6, -31.3, -31.1], "axis_of_b_in_HSE06": "0.00 0.83 0.55"}, {"nucleus": "¹³⁹La", "count": 2, "place_Å": "1.98 3.38 0.70", "from_the_nearest_atom_with_the_most_spin_Å": 2.75, "neighbours": "7 O at 2.34 to 2.79 Å", "spin_on_each_atom": {"HSE06": -0.004, "DD-PBE0": -0.004, "r²SCAN": -0.006, "PBEsol": -0.005}, "spin_in_its_sphere_in_HSE06": {"d": -0.002}, "isotropic_a_MHz": {"HSE06": -14.6, "DD-PBE0": -14.6, "r²SCAN": -17.3, "PBEsol": -13.3}, "axial_b_MHz": {"HSE06": -1.08, "DD-PBE0": -1.04, "r²SCAN": -1.06, "PBEsol": -0.81}, "principal_values_in_HSE06_MHz": [-16.7, -14.2, -12.8], "axis_of_b_in_HSE06": "-0.40 -0.06 0.92"}, {"nucleus": "¹⁷O", "count": 2, "place_Å": "-1.71 1.05 0.11", "from_the_nearest_atom_with_the_most_spin_Å": 3.11, "neighbours": "1 Zn at 2.01 Å and 3 La at 2.43 to 2.53 Å", "spin_on_each_atom": {"HSE06": 0.027, "DD-PBE0": 0.029, "r²SCAN": 0.043, "PBEsol": 0.059}, "spin_in_its_sphere_in_HSE06": {"s": 0.001, "p": 0.025}, "isotropic_a_MHz": {"HSE06": -3.43, "DD-PBE0": -3.27, "r²SCAN": -5.75, "PBEsol": -2.55}, "core's_part_of_a_in_HSE06_MHz": 4.14, "axial_b_MHz": {"HSE06": -4.97, "DD-PBE0": -5.25, "r²SCAN": -7.39, "PBEsol": -9.15}, "principal_values_in_HSE06_MHz": [-13.4, 1.57, 1.51], "axis_of_b_in_HSE06": "0.66 0.22 0.72", "quadrupole_coupling_eQVzz/h_MHz": {"HSE06": -2.82, "DD-PBE0": -2.83, "r²SCAN": -2.81, "PBEsol": -2.66}, "η_in_HSE06": 0.45}, {"nucleus": "¹³⁹La", "count": 2, "place_Å": "2.02 1.05 3.75", "from_the_nearest_atom_with_the_most_spin_Å": 2.8, "neighbours": "7 O at 2.34 to 2.80 Å", "spin_on_each_atom": {"HSE06": -0.005, "DD-PBE0": -0.005, "r²SCAN": -0.006, "PBEsol": -0.005}, "spin_in_its_sphere_in_HSE06": {"p": -0.001, "d": -0.002}, "isotropic_a_MHz": {"HSE06": -10.8, "DD-PBE0": -10.5, "r²SCAN": -11.4, "PBEsol": -7.06}, "axial_b_MHz": {"HSE06": -1.03, "DD-PBE0": -1.02, "r²SCAN": -1.13, "PBEsol": -0.6}, "principal_values_in_HSE06_MHz": [-12.9, -10.4, -9.17], "axis_of_b_in_HSE06": "0.70 -0.47 0.53"}, {"nucleus": "¹⁷O", "count": 2, "place_Å": "1.92 3.37 4.37", "from_the_nearest_atom_with_the_most_spin_Å": 2.97, "neighbours": "4 La at 2.38 to 2.46 Å", "spin_on_each_atom": {"HSE06": 0.019, "DD-PBE0": 0.02, "r²SCAN": 0.03, "PBEsol": 0.043}, "spin_in_its_sphere_in_HSE06": {"p": 0.018}, "isotropic_a_MHz": {"HSE06": -2.33, "DD-PBE0": -2.26, "r²SCAN": -4.01, "PBEsol": -1.9}, "core's_part_of_a_in_HSE06_MHz": 2.93, "axial_b_MHz": {"HSE06": -3.65, "DD-PBE0": -3.87, "r²SCAN": -5.23, "PBEsol": -6.7}, "principal_values_in_HSE06_MHz": [-9.63, 1.36, 1.26], "axis_of_b_in_HSE06": "0.53 0.52 0.68", "quadrupole_coupling_eQVzz/h_MHz": {"HSE06": -0.67, "DD-PBE0": -0.69, "r²SCAN": -0.79, "PBEsol": -0.98}, "η_in_HSE06": 0.19}, {"nucleus": "¹³⁹La", "count": 2, "place_Å": "-1.99 1.17 -2.41", "from_the_nearest_atom_with_the_most_spin_Å": 5.28, "neighbours": "7 O at 2.32 to 2.84 Å", "spin_on_each_atom": {"HSE06": 0.0, "DD-PBE0": 0.0, "r²SCAN": 0.001, "PBEsol": 0.001}, "isotropic_a_MHz": {"HSE06": 2.12, "DD-PBE0": 2.34, "r²SCAN": 3.68, "PBEsol": -0.65}, "axial_b_MHz": {"HSE06": 0.82, "DD-PBE0": 0.88, "r²SCAN": 1.65, "PBEsol": 3.44}, "principal_values_in_HSE06_MHz": [3.75, 1.31, 1.3], "axis_of_b_in_HSE06": "0.14 -0.03 0.99"}], "agreement_between_methods": {"about": "Each is against HSE06. The overlap is 1 − Σ|s − s′|/Σ(|s| + |s′|) over all atoms, and is 1 where their spins are the same. The counts and the mean are over the shells above that have a principal value of 5 MHz or more in HSE06, and the mean is of the changes' sizes, in the principal value whose axis lies nearest to that of HSE06's largest. DD-PBE0 has nearly HSE06's share of exact exchange in this host, so their agreement is little test.", "DD-PBE0": {"overlap_of_the_atoms'_spins": 0.99, "shells_with_the_same_sign_of_a": "6 of 6", "same_strongest_shell": true, "mean_change_in_the_largest_principal_value_percent": 3}, "r²SCAN": {"overlap_of_the_atoms'_spins": 0.9, "shells_with_the_same_sign_of_a": "6 of 6", "same_strongest_shell": true, "mean_change_in_the_largest_principal_value_percent": 24}, "PBEsol": {"overlap_of_the_atoms'_spins": 0.69, "shells_with_the_same_sign_of_a": "6 of 6", "same_strongest_shell": true, "mean_change_in_the_largest_principal_value_percent": 42}}, "host_crystal": {"space_group": "P-3m1", "primitive_cell_Å": ["3.9352 0.0000 0.0000", "-1.9676 3.4080 0.0000", "0.0000 0.0000 6.1270"], "supercell_matrix": [[2, 4, 0], [2, -2, 0], [-1, -2, -2]], "nearest_image_Å": 13.6}, "run_times": ["a rough start in PBEsol or PBEsol+U, an HSE06 relaxation, and the couplings in HSE06 and then in the three other methods, in VASP (120 atoms): 18,309 s on 16 vCPUs (AMD EPYC)."]}